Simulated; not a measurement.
{"formula": "C8H14O12Sr2", "space_group": "P2_1/c", "property": "phonon spectrum", "method": {"name": "harmonic phonons by finite displacements in r²SCAN+rVV10", "program": "The DFT code for the forces and phonopy 4.13 for the interpolation, with our own scripts for the force constants and sums", "known_error": "In our tests of r²SCAN on insulators without moments, the highest optical frequency at Γ, without any longitudinal shift, was typically 1.3% from the measured one (91 crystals) and the entropy at 298 K 1.2% (62), with nine in ten within about 6 and 4%, but one soft polar mode was 30% too low."}, "notes": ["The force constants are from frozen waves at 8 distinct wavevectors, on a superlattice that is at least 15 Å across.", "The LO–TO splitting is from Born charges and ε∞ found by perturbation theory with r²SCAN.", "The optical frequencies at Γ are without the shift of the longitudinal modes.", "The sums over the modes are given whether or not the crystal survives to each temperature, and leave out anharmonicity and thermal expansion.", "An instability between the calculated wavevectors could be missed, as could a weak one to a uniform strain.", "The Debye temperature is that of a Debye spectrum with the same mean frequency, and can lie far from the usual one, which rests on the sound waves.", "The dispersion's lines are in the reciprocal axes of the conventional cell, and run from Γ up to the wave that doubles the primitive cell. A point with * is interpolated, which is least sure for the lowest branches, and can make a real mode imaginary. At ζ = 0 the longitudinal modes have their shift for that direction. Only the lowest and the highest modes are listed, and … stands for the rest.", "Wavevectors q are in the reciprocal axes of the conventional cell.", "The remaining notes are on the crystal's structure and ground state.", "The gap in r²SCAN+rVV10 is typically 20 to 30% too narrow, by our tests."], "structure": {"cell": {"a": 8.65, "b": 7.818, "c": 12.56, "beta": 127.55}, "sites": [["Sr", "4e", 0.1131, 0.0436, 0.3925], ["H", "4e", 0.0179, 0.573, 0.6196], ["H", "4e", 0.302, 0.6285, 0.609], ["H", "4e", 0.2901, 0.673, 0.3041], ["H", "4e", 0.3349, 0.0933, 0.1156], ["H", "4e", 0.3234, 0.5457, 0.2232], ["H", "4e", 0.3438, 0.1206, 0.8908], ["H", "4e", 0.4785, 0.2355, 0.5005], ["C", "4e", 0.0251, 0.1967, 0.0991], ["C", "4e", 0.0628, 0.016, 0.076], ["C", "4e", 0.2807, 0.5086, 0.6444], ["C", "4e", 0.4096, 0.5274, 0.7963], ["O", "4e", 0.015, 0.7208, 0.3208], ["O", "4e", 0.0305, 0.1835, 0.5342], ["O", "4e", 0.265, 0.5559, 0.2706], ["O", "4e", 0.3367, 0.5959, 0.848], ["O", "4e", 0.3481, 0.2161, 0.9427], ["O", "4e", 0.4145, 0.5179, 0.137]], "relaxed_in": "r²SCAN+rVV10", "starting_structure": "a measured one from the Crystallography Open Database"}, "values": {"has_imaginary_modes": false, "highest_frequency_cm-1": 3640, "optical_frequencies_at_gamma_cm-1": [61, 63, 76, 77, 79, 88, 92, 95, 97, 97, 103, 104, 104, 105, 115, 116, 117, 119, 120, 123, 128, 134, 135, 135, 140, 144, 144, 149, 149, 154, 157, 160, 161, 168, 171, 172, 181, 182, 187, 189, 190, 195, 197, 200, 204, 215, 218, 219, 222, 222, 224, 233, 235, 235, 239, 243, 248, 254, 260, 261, 268, 277, 278, 280, 286, 291, 293, 296, 297, 314, 319, 345, 346, 348, 349, 417, 421, 470, 472, 497, 500, 511, 524, 526, 528, 561, 566, 570, 572, 579, 585, 592, 593, 597, 605, 624, 627, 638, 643, 671, 674, 692, 701, 706, 707, 734, 737, 746, 752, 765, 766, 787, 790, 802, 806, 807, 812, 817, 819, 894, 896, 902, 903, 915, 918, 919, 921, 932, 933, 945, 949, 1011, 1012, 1025, 1026, 1051, 1051, 1095, 1095, 1097, 1098, 1184, 1184, 1206, 1208, 1228, 1228, 1290, 1291, 1293, 1294, 1340, 1341, 1346, 1349, 1349, 1350, 1405, 1407, 1409, 1420, 1429, 1429, 1436, 1438, 1442, 1444, 1463, 1465, 1543, 1547, 1558, 1561, 1580, 1582, 1585, 1586, 1591, 1604, 1608, 1625, 1655, 1659, 1662, 1667, 2987, 2987, 2987, 2987, 3050, 3050, 3063, 3063, 3092, 3092, 3093, 3093, 3225, 3227, 3229, 3240, 3478, 3481, 3482, 3484, 3543, 3550, 3554, 3560, 3626, 3629, 3630, 3636], "highest_longitudinal_frequency_at_gamma_cm-1": 3640, "frequencies_at_zone_boundary_cm-1": {"q = (1/2, 0, 0)": [34, 58, 60, 63, 68, 74, 75, 81, 83, 84, 94, 97, 98, 100, 102, 104, 110, 115, 121, 122, 124, 125, 127, 129, 129, 133, 135, 137, 141, 143, 146, 150, 156, 158, 164, 164, 166, 167, 168, 172, 178, 183, 186, 190, 192, 197, 197, 210, 213, 215, 218, 227, 230, 231, 231, 235, 238, 242, 243, 252, 254, 256, 265, 272, 272, 277, 280, 285, 293, 293, 303, 303, 314, 315, 342, 348, 350, 351, 419, 422, 469, 472, 505, 509, 511, 516, 522, 530, 563, 564, 576, 581, 582, 585, 591, 593, 596, 601, 627, 628, 642, 643, 674, 680, 690, 699, 701, 706, 735, 737, 753, 759, 762, 764, 786, 787, 802, 804, 809, 811, 818, 823, 895, 896, 903, 903, 915, 916, 919, 924, 932, 936, 946, 948, 1012, 1012, 1026, 1026, 1051, 1052, 1095, 1095, 1097, 1098, 1184, 1184, 1206, 1208, 1228, 1229, 1290, 1291, 1292, 1295, 1340, 1341, 1346, 1349, 1350, 1351, 1408, 1410, 1412, 1412, 1429, 1431, 1435, 1436, 1443, 1444, 1463, 1464, 1545, 1549, 1568, 1572, 1578, 1585, 1586, 1588, 1601, 1616, 1617, 1622, 1655, 1660, 1664, 1666, 2987, 2987, 2988, 2988, 3050, 3050, 3063, 3063, 3092, 3092, 3093, 3093, 3225, 3227, 3234, 3253, 3480, 3480, 3483, 3485, 3544, 3547, 3557, 3560, 3627, 3631, 3633, 3633], "q = (0, 1/2, 0)": [39, 39, 58, 58, 70, 70, 79, 79, 83, 83, 96, 96, 99, 99, 100, 100, 110, 110, 122, 122, 127, 127, 128, 128, 132, 132, 143, 143, 145, 145, 152, 152, 154, 154, 159, 159, 167, 167, 173, 173, 181, 181, 190, 190, 196, 196, 207, 207, 211, 211, 224, 224, 227, 227, 231, 231, 242, 242, 250, 250, 257, 257, 270, 270, 274, 274, 281, 281, 295, 295, 303, 303, 319, 319, 343, 343, 347, 347, 419, 419, 486, 486, 491, 491, 509, 509, 526, 526, 561, 561, 578, 578, 591, 591, 592, 592, 594, 594, 627, 627, 642, 642, 674, 674, 701, 701, 706, 706, 732, 732, 755, 755, 763, 763, 786, 786, 800, 800, 812, 812, 822, 822, 897, 897, 903, 903, 918, 918, 920, 920, 933, 933, 947, 947, 1012, 1012, 1025, 1025, 1051, 1051, 1095, 1095, 1098, 1098, 1184, 1184, 1207, 1207, 1229, 1229, 1291, 1291, 1293, 1293, 1340, 1340, 1348, 1348, 1350, 1350, 1407, 1407, 1414, 1414, 1432, 1432, 1436, 1436, 1451, 1451, 1463, 1463, 1541, 1541, 1568, 1568, 1577, 1577, 1589, 1589, 1600, 1600, 1614, 1614, 1659, 1659, 1664, 1664, 2987, 2987, 2987, 2987, 3050, 3050, 3063, 3063, 3092, 3092, 3093, 3093, 3227, 3227, 3232, 3232, 3483, 3483, 3492, 3492, 3546, 3546, 3560, 3560, 3628, 3628, 3638, 3638], "q = (0, 0, 1/2)": [42, 42, 51, 51, 73, 73, 82, 82, 85, 85, 96, 96, 101, 101, 102, 102, 110, 110, 117, 117, 121, 121, 126, 126, 136, 136, 139, 139, 142, 142, 147, 147, 158, 158, 160, 160, 168, 168, 174, 174, 180, 180, 189, 189, 198, 198, 204, 204, 208, 208, 222, 222, 230, 230, 231, 231, 240, 240, 243, 243, 265, 265, 269, 269, 276, 276, 283, 283, 290, 290, 300, 300, 316, 316, 345, 345, 349, 349, 421, 421, 471, 471, 506, 506, 515, 515, 536, 536, 564, 564, 579, 579, 584, 584, 592, 592, 604, 604, 626, 626, 643, 643, 676, 676, 694, 694, 701, 701, 737, 737, 758, 758, 763, 763, 786, 786, 806, 806, 807, 807, 823, 823, 895, 895, 902, 902, 918, 918, 919, 919, 934, 934, 947, 947, 1012, 1012, 1026, 1026, 1051, 1051, 1095, 1095, 1098, 1098, 1184, 1184, 1207, 1207, 1228, 1228, 1291, 1291, 1293, 1293, 1341, 1341, 1347, 1347, 1350, 1350, 1408, 1408, 1419, 1419, 1432, 1432, 1437, 1437, 1444, 1444, 1464, 1464, 1544, 1544, 1563, 1563, 1583, 1583, 1586, 1586, 1602, 1602, 1617, 1617, 1656, 1656, 1666, 1666, 2987, 2987, 2987, 2987, 3050, 3050, 3063, 3063, 3092, 3092, 3093, 3093, 3225, 3225, 3237, 3237, 3479, 3479, 3484, 3484, 3545, 3545, 3560, 3560, 3631, 3631, 3633, 3633], "q = (1/2, 0, 1/2)": [46, 46, 53, 53, 69, 69, 83, 83, 85, 85, 92, 92, 100, 100, 108, 108, 110, 110, 114, 114, 122, 122, 127, 127, 131, 131, 137, 137, 148, 148, 152, 152, 156, 156, 158, 158, 166, 166, 173, 173, 183, 183, 193, 193, 197, 197, 204, 204, 213, 213, 222, 222, 227, 227, 234, 234, 238, 238, 254, 254, 257, 257, 260, 260, 278, 278, 283, 283, 291, 291, 300, 300, 321, 321, 347, 347, 349, 349, 419, 419, 470, 470, 499, 499, 518, 518, 526, 526, 564, 564, 571, 571, 582, 582, 593, 593, 600, 600, 627, 627, 640, 640, 673, 673, 700, 700, 708, 708, 735, 735, 749, 749, 766, 766, 789, 789, 804, 804, 810, 810, 818, 818, 896, 896, 903, 903, 917, 917, 918, 918, 935, 935, 947, 947, 1012, 1012, 1026, 1026, 1051, 1051, 1095, 1095, 1098, 1098, 1184, 1184, 1207, 1207, 1229, 1229, 1290, 1290, 1294, 1294, 1340, 1340, 1348, 1348, 1350, 1350, 1406, 1406, 1414, 1414, 1429, 1429, 1436, 1436, 1444, 1444, 1464, 1464, 1547, 1547, 1570, 1570, 1583, 1583, 1585, 1585, 1607, 1607, 1629, 1629, 1657, 1657, 1665, 1665, 2987, 2987, 2988, 2988, 3050, 3050, 3063, 3063, 3092, 3092, 3093, 3093, 3226, 3226, 3251, 3251, 3480, 3480, 3484, 3484, 3546, 3546, 3558, 3558, 3627, 3627, 3633, 3633], "q = (1/2, 1/2, 0)": [54, 54, 68, 68, 74, 74, 78, 78, 86, 86, 94, 94, 100, 100, 108, 108, 110, 110, 120, 120, 123, 123, 127, 127, 131, 131, 138, 138, 142, 142, 149, 149, 154, 154, 163, 163, 164, 164, 176, 176, 186, 186, 190, 190, 196, 196, 200, 200, 206, 206, 224, 224, 229, 229, 232, 232, 233, 233, 253, 253, 258, 258, 270, 270, 278, 278, 280, 280, 298, 298, 302, 302, 316, 316, 343, 343, 345, 345, 421, 421, 489, 489, 494, 494, 509, 509, 521, 521, 566, 566, 572, 572, 588, 588, 595, 595, 602, 602, 624, 624, 641, 641, 678, 678, 697, 697, 700, 700, 737, 737, 749, 749, 764, 764, 789, 789, 803, 803, 809, 809, 822, 822, 897, 897, 903, 903, 916, 916, 920, 920, 934, 934, 948, 948, 1012, 1012, 1025, 1025, 1051, 1051, 1095, 1095, 1097, 1097, 1184, 1184, 1207, 1207, 1229, 1229, 1291, 1291, 1294, 1294, 1340, 1340, 1348, 1348, 1350, 1350, 1409, 1409, 1412, 1412, 1432, 1432, 1436, 1436, 1446, 1446, 1462, 1462, 1544, 1544, 1574, 1574, 1582, 1582, 1588, 1588, 1602, 1602, 1611, 1611, 1658, 1658, 1666, 1666, 2987, 2987, 2987, 2987, 3050, 3050, 3063, 3063, 3092, 3092, 3093, 3093, 3228, 3228, 3237, 3237, 3483, 3483, 3489, 3489, 3544, 3544, 3560, 3560, 3628, 3628, 3634, 3634], "q = (0, 1/2, 1/2)": [56, 56, 64, 64, 67, 67, 78, 78, 85, 85, 96, 96, 101, 101, 107, 107, 113, 113, 114, 114, 120, 120, 130, 130, 131, 131, 137, 137, 143, 143, 155, 155, 156, 156, 162, 162, 168, 168, 169, 169, 183, 183, 186, 186, 202, 202, 205, 205, 210, 210, 217, 217, 226, 226, 234, 234, 235, 235, 250, 250, 261, 261, 273, 273, 275, 275, 281, 281, 296, 296, 303, 303, 315, 315, 344, 344, 345, 345, 421, 421, 490, 490, 494, 494, 510, 510, 522, 522, 568, 568, 572, 572, 587, 587, 596, 596, 602, 602, 623, 623, 642, 642, 677, 677, 697, 697, 699, 699, 737, 737, 749, 749, 764, 764, 788, 788, 806, 806, 807, 807, 823, 823, 897, 897, 902, 902, 918, 918, 919, 919, 934, 934, 947, 947, 1012, 1012, 1025, 1025, 1051, 1051, 1095, 1095, 1098, 1098, 1184, 1184, 1207, 1207, 1229, 1229, 1290, 1290, 1293, 1293, 1340, 1340, 1347, 1347, 1350, 1350, 1410, 1410, 1412, 1412, 1433, 1433, 1436, 1436, 1450, 1450, 1463, 1463, 1541, 1541, 1569, 1569, 1577, 1577, 1593, 1593, 1605, 1605, 1606, 1606, 1658, 1658, 1666, 1666, 2987, 2987, 2987, 2987, 3050, 3050, 3063, 3063, 3092, 3092, 3093, 3093, 3228, 3228, 3232, 3232, 3484, 3484, 3490, 3490, 3544, 3544, 3561, 3561, 3629, 3629, 3635, 3635], "q = (1/2, 1/2, 1/2)": [59, 59, 65, 65, 67, 67, 73, 73, 86, 86, 88, 88, 100, 100, 111, 111, 116, 116, 122, 122, 127, 127, 131, 131, 132, 132, 136, 136, 141, 141, 149, 149, 151, 151, 156, 156, 172, 172, 176, 176, 184, 184, 185, 185, 194, 194, 200, 200, 214, 214, 223, 223, 226, 226, 236, 236, 239, 239, 254, 254, 256, 256, 270, 270, 271, 271, 280, 280, 299, 299, 299, 299, 321, 321, 344, 344, 345, 345, 419, 419, 487, 487, 490, 490, 508, 508, 526, 526, 561, 561, 577, 577, 591, 591, 592, 592, 594, 594, 629, 629, 640, 640, 674, 674, 699, 699, 706, 706, 732, 732, 754, 754, 763, 763, 786, 786, 800, 800, 812, 812, 821, 821, 897, 897, 903, 903, 917, 917, 919, 919, 935, 935, 947, 947, 1012, 1012, 1025, 1025, 1051, 1051, 1095, 1095, 1097, 1097, 1184, 1184, 1207, 1207, 1229, 1229, 1291, 1291, 1294, 1294, 1340, 1340, 1348, 1348, 1350, 1350, 1407, 1407, 1413, 1413, 1431, 1431, 1436, 1436, 1447, 1447, 1462, 1462, 1545, 1545, 1572, 1572, 1584, 1584, 1587, 1587, 1604, 1604, 1612, 1612, 1659, 1659, 1664, 1664, 2987, 2987, 2987, 2987, 3050, 3050, 3063, 3063, 3092, 3092, 3093, 3093, 3230, 3230, 3237, 3237, 3483, 3483, 3490, 3490, 3545, 3545, 3559, 3559, 3629, 3629, 3634, 3634]}, "dispersion_cm-1": {"(ζ, 0, 0)": {"ζ = 0": [0, 0, 0, 61, 63, 76, 77, 79, 88, 92, 95, 97, 97, 103, 104, 104, 105, "…", 3561, 3629, 3630, 3633, 3636], "ζ = 1/4*": [21, 35, 57, 62, 71, 72, 77, 79, 86, 90, 91, 93, 99, 103, 106, "…", 3561, 3628, 3630, 3633, 3634], "ζ = 1/2": [34, 58, 60, 63, 68, 74, 75, 81, 83, 84, 95, 97, 98, 100, 102, "…", 3560, 3627, 3631, 3633, 3633]}, "(0, ζ, 0)": {"ζ = 0": [0, 0, 0, 61, 63, 76, 77, 79, 89, 92, 95, 97, 100, 103, 104, 105, 106, "…", 3560, 3626, 3630, 3636, 3640], "ζ = 1/4*": [19, 34, 52, 56, 63, 74, 77, 79, 81, 83, 96, 97, 98, 100, 104, "…", 3560, 3626, 3629, 3636, 3639], "ζ = 1/2": [39, 39, 58, 58, 70, 70, 79, 79, 83, 83, 96, 96, 99, 99, 100, 100, 110, 110, 122, 122, 127, 127, 129, 129, 132, 132, 143, 143, 145, 145, "…", 3492, 3492, 3546, 3546, 3560, 3560, 3628, 3628, 3638, 3638]}, "(0, 0, ζ)": {"ζ = 0": [0, 0, 0, 61, 63, 76, 77, 79, 88, 92, 95, 97, 97, 103, 104, 104, 107, "…", 3563, 3629, 3630, 3634, 3636], "ζ = 1/4*": [22, 26, 48, 57, 65, 72, 78, 79, 86, 91, 94, 94, 98, 99, 106, "…", 3563, 3630, 3631, 3634, 3635], "ζ = 1/2": [43, 43, 51, 51, 73, 73, 82, 82, 85, 85, 95, 95, 101, 101, 102, 102, 109, 109, 117, 117, 121, 121, 126, 126, 136, 136, 139, 139, 142, 142, "…", 3484, 3484, 3545, 3545, 3561, 3561, 3631, 3631, 3633, 3633]}}, "density_of_states": {"bin_width_cm-1": 200, "percent_of_modes": [21, 15, 9, 9, 8, 6, 6, 9, 3, 0, 0, 0, 0, 0, 2, 4, 2, 4, 2]}, "mean_frequency_cm-1": 1017, "mean_frequency_by_element_cm-1": {"Sr": 137, "H": 1686, "C": 922, "O": 448}, "debye_temperature_of_the_mean_frequency_K": 1952, "widest_gap_cm-1": 1320, "branch_groups": [{"branches": 72, "range_cm-1": [0, 304], "kinetic_energy_percent": {"O": 65, "Sr": 16, "C": 12}}, {"branches": 2, "range_cm-1": [314, 321], "kinetic_energy_percent": {"O": 63, "C": 28}}, {"branches": 4, "range_cm-1": [341, 351], "kinetic_energy_percent": {"O": 63, "C": 27}}, {"branches": 2, "range_cm-1": [417, 422], "kinetic_energy_percent": {"O": 76, "C": 18}}, {"branches": 8, "range_cm-1": [469, 541], "kinetic_energy_percent": {"H": 55, "O": 25, "C": 20}}, {"branches": 10, "range_cm-1": [561, 608], "kinetic_energy_percent": {"H": 63, "C": 19, "O": 18}}, {"branches": 2, "range_cm-1": [623, 629], "kinetic_energy_percent": {"C": 42, "H": 37, "O": 21}}, {"branches": 2, "range_cm-1": [638, 643], "kinetic_energy_percent": {"H": 83}}, {"branches": 2, "range_cm-1": [671, 680], "kinetic_energy_percent": {"O": 45, "C": 42, "H": 13}}, {"branches": 4, "range_cm-1": [690, 713], "kinetic_energy_percent": {"H": 53, "O": 26, "C": 21}}, {"branches": 2, "range_cm-1": [732, 737], "kinetic_energy_percent": {"C": 45, "O": 37, "H": 19}}, {"branches": 4, "range_cm-1": [746, 766], "kinetic_energy_percent": {"H": 50, "C": 27, "O": 23}}, {"branches": 2, "range_cm-1": [786, 790], "kinetic_energy_percent": {"C": 69, "O": 18, "H": 13}}, {"branches": 6, "range_cm-1": [800, 827], "kinetic_energy_percent": {"H": 67, "C": 26}}, {"branches": 4, "range_cm-1": [894, 903], "kinetic_energy_percent": {"C": 45, "O": 34, "H": 20}}, {"branches": 4, "range_cm-1": [915, 924], "kinetic_energy_percent": {"H": 79, "C": 11, "O": 10}}, {"branches": 2, "range_cm-1": [932, 938], "kinetic_energy_percent": {"O": 39, "C": 32, "H": 29}}, {"branches": 2, "range_cm-1": [945, 949], "kinetic_energy_percent": {"O": 43, "C": 37, "H": 20}}, {"branches": 2, "range_cm-1": [1011, 1012], "kinetic_energy_percent": {"C": 61, "H": 22, "O": 18}}, {"branches": 2, "range_cm-1": [1025, 1026], "kinetic_energy_percent": {"C": 57, "H": 25, "O": 18}}, {"branches": 2, "range_cm-1": [1051, 1052], "kinetic_energy_percent": {"C": 72, "H": 23}}, {"branches": 4, "range_cm-1": [1095, 1098], "kinetic_energy_percent": {"C": 75, "H": 22}}, {"branches": 2, "range_cm-1": [1184, 1185], "kinetic_energy_percent": {"H": 84, "C": 14}}, {"branches": 2, "range_cm-1": [1206, 1208], "kinetic_energy_percent": {"H": 78, "C": 19}}, {"branches": 2, "range_cm-1": [1228, 1229], "kinetic_energy_percent": {"H": 79, "C": 18}}, {"branches": 4, "range_cm-1": [1289, 1295], "kinetic_energy_percent": {"H": 70, "C": 23}}, {"branches": 6, "range_cm-1": [1340, 1353], "kinetic_energy_percent": {"H": 66, "C": 29}}, {"branches": 4, "range_cm-1": [1405, 1420], "kinetic_energy_percent": {"C": 52, "O": 26, "H": 22}}, {"branches": 6, "range_cm-1": [1429, 1454], "kinetic_energy_percent": {"H": 48, "C": 34, "O": 17}}, {"branches": 2, "range_cm-1": [1462, 1465], "kinetic_energy_percent": {"C": 59, "O": 29, "H": 12}}, {"branches": 2, "range_cm-1": [1540, 1549], "kinetic_energy_percent": {"C": 50, "H": 31, "O": 20}}, {"branches": 10, "range_cm-1": [1558, 1630], "kinetic_energy_percent": {"C": 45, "H": 36, "O": 19}}, {"branches": 4, "range_cm-1": [1655, 1667], "kinetic_energy_percent": {"H": 89}}, {"branches": 4, "range_cm-1": [2987, 2988], "kinetic_energy_percent": {"H": 94}}, {"branches": 2, "range_cm-1": [3050, 3050], "kinetic_energy_percent": {"H": 93}}, {"branches": 2, "range_cm-1": [3063, 3063], "kinetic_energy_percent": {"H": 92}}, {"branches": 4, "range_cm-1": [3092, 3093], "kinetic_energy_percent": {"H": 92}}, {"branches": 4, "range_cm-1": [3225, 3263], "kinetic_energy_percent": {"H": 94}}, {"branches": 4, "range_cm-1": [3478, 3495], "kinetic_energy_percent": {"H": 95}}, {"branches": 4, "range_cm-1": [3543, 3563], "kinetic_energy_percent": {"H": 94}}, {"branches": 4, "range_cm-1": [3626, 3640], "kinetic_energy_percent": {"H": 93}}], "zero_point_energy_meV_per_atom": 189.2, "vibrational_free_energy_meV_per_atom": {"50 K": 189, "100 K": 188, "200 K": 181, "298 K": 171, "600 K": 114, "1000 K": 0}, "vibrational_entropy_J_per_K_mol_atoms": {"50 K": 1.1, "100 K": 3.7, "200 K": 8.6, "298 K": 12.7, "600 K": 22.6, "1000 K": 32.0}, "isochoric_heat_capacity_J_per_K_mol_atoms": {"50 K": 2.3, "100 K": 5.4, "200 K": 9.0, "298 K": 11.6, "600 K": 16.8, "1000 K": 20.1}, "isochoric_specific_heat_at_298_K_J_per_g_K": 0.872, "mean_on_site_force_constant_N_per_m": {"Sr": 126, "H": 247, "C": 826, "O": 456}, "rms_displacement_along_one_axis_at_298_K_Å": {"Sr": 0.102, "H": 0.187, "C": 0.107, "O": 0.14}, "rms_displacement_along_one_axis_at_0_K_Å": {"Sr": 0.043, "H": 0.139, "C": 0.057, "O": 0.072}, "rms_displacement_by_axis_at_298_K_Å": {"Sr": {"a": 0.1, "b": 0.104, "c": 0.093}, "H": {"a": 0.18, "b": 0.201, "c": 0.186}, "C": {"a": 0.103, "b": 0.119, "c": 0.099}, "O": {"a": 0.134, "b": 0.149, "c": 0.133}}}, "ground_state": {"method": "r²SCAN+rVV10", "program": "dft", "energy_above_hull_meV_per_atom": 71, "magnetic_order": "none"}, "notes_on_the_results": {"notes": ["The zone's boundary is listed only where a wave doubles the cell. The softest mode there has 45% of its kinetic energy on Sr, 31% on O and 21% on C, and moves the atoms mostly along b. H moves furthest."]}, "run_times": {"this_property": ["r²SCAN+rVV10 single point, 487 runs: from 12 s (72 atoms, 16 k-points) to 94 s (144 atoms, 8 k-points) on 16 vCPUs, summing to 5.7 h.", "r²SCAN DFPT permittivity and Born charges with their ground state (72 atoms, 18 k-points, further k-points of its own for the field's response): 36 s on 16 vCPUs (AMD EPYC).", "phonopy, phonon spectrum and thermal properties from given force constants (72 atoms): 31 s on 4 vCPUs (AMD EPYC).", "phonopy, phonon density of states from given force constants (72 atoms): 9 s on 4 vCPUs (AMD EPYC).", "phonopy, phonon dispersion from given force constants (72 atoms): 5 s on 4 vCPUs (AMD EPYC).", "Together these used 91 vCPU-hours."]}}